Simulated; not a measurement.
{"material": "Si₀.₄₃₇₅Ge₀.₅₆₂₅/Si₀.₄₃₇₅Ge₀.₄₃₇₅Sn₀.₁₂₅ on Ge(001)", "family": "junctions of silicon, germanium and tin", "design": {"substrate": "Ge", "face": "001", "first": "Si0.4375Ge0.5625", "second": "Si0.4375Ge0.4375Sn0.125"}, "junction": "Si₀.₄₃₇₅Ge₀.₅₆₂₅/Si₀.₄₃₇₅Ge₀.₄₃₇₅Sn₀.₁₂₅ on Ge(001)", "substrate": "Ge", "face": "001", "method": "VASP. Each layer is strained to the substrate's lattice and relaxed in r²SCAN+rVV10. Its band edges are HSE06's, plus the shift that spin–orbit coupling gives the valence edge in r²SCAN. A superlattice of the two, relaxed in r²SCAN, lines them up. An alloy's conduction edge is the centre of its lowest unfolded valley. Its valence edge comes from the centre of its cell's three top levels, split again by the standard three-band formula, with its parents' calculated splitting under this strain and the cell's own strength of spin–orbit coupling.", "check_against_measurements": {"summary": "Against 19 measured junctions on (001), the barrier for holes missed by 0.10 eV on average, which passed narrowly. Most were measured by only one laboratory each, 17 have pure silicon as one side, and only three differ in tin, by up to 10%. The four barriers for electrons all join silicon to alloys with at most 35% germanium, so those in germanium-rich or tin alloys are unchecked, as are junctions of germanium with its tin alloys, the (110) face and the gaps.", "properties": {"barrier for holes": {"bar": "met", "least_change_taken_as_resolved": "0.2 eV"}, "barrier for electrons": {"bar": "missed, with only four measured junctions against the six needed, though those were 0.05 eV off on average", "least_change_taken_as_resolved": "0.2 eV"}}}, "limits": "The atoms are at rest and the interfaces abrupt. Each layer is taken as coherent and uniform, whether or not it could be grown so. This method's gaps are mostly too small, by up to about 0.3 eV in cubic III–V compounds, 0.5 in cubic II–VI ones and 0.9 in ZnO, so it can close a narrow gap that is really open. Against the centre of the top levels in cells of 256 atoms, in r²SCAN without spin–orbit coupling, an alloy's valence edge was mostly within 0.04 eV, but up to 0.12 too low in alloys of very unlike anions, whose highest, partly localised level lay up to 0.18 above it. The small cell also mixes the valleys, so the conduction edge can lie 0.3 eV above the cell's lowest level, and is then uncertain by about 0.1.", "definition": "A barrier is the step in energy that a carrier meets in passing from the first layer into the second, as the mean of the superlattice's two interfaces. For electrons it is the second layer's conduction edge less the first's, and for holes the first layer's valence edge less the second's.", "barriers_eV": {"HSE06": {"electrons": 0.18, "holes": -0.041}, "HSE06 with spin–orbit coupling": {"electrons": 0.18, "holes": -0.11}}, "alignment_as_calculated": "of type II, with electrons in the first layer and holes in the second, whose edges lie 0.59 eV apart, though its smaller barrier is near enough to zero for the method's error to change the type", "first_layer": {"material": "Si0.4375Ge0.5625", "cell": "one special quasirandom structure of 32 atoms", "unstrained_a_by_Vegards_law_A": 5.555, "mean_strain_in_plane_percent": 1.71, "strain_along_growth_axis_percent": -1.52, "mean_tensile_stress_in_plane_GPa": 2.9, "mean_bond_lengths_A": {"Ge–Ge": 2.457, "Si–Ge": 2.416, "Si–Si": 2.376}, "band_gap_eV": {"HSE06": 0.724, "HSE06 with spin–orbit coupling": 0.699}, "HSE06_valleys_above_conduction_edge_eV": {"Δ": [0.32, 0.32, 0.0], "X": [0.43, 0.44, 0.15], "L": [0.41, 0.43, 0.43, 0.4], "Γ": [1.2]}, "splitting_of_top_two_valence_bands_from_its_parents_under_this_strain_eV": 0.185, "small_cells_own_highest_level_above_the_valence_edge_eV": -0.004, "structure_before_relaxing": {"cell_A": [[7.99, 0.0, 0.0], [0.0, 7.99, 0.0], [0.0, 0.0, 10.934]], "symbols": ["Si", "Ge", "Ge", "Si", "Si", "Si", "Ge", "Si", "Ge", "Ge", "Si", "Si", "Ge", "Ge", "Si", "Ge", "Ge", "Si", "Ge", "Si", "Ge", "Si", "Ge", "Ge", "Ge", "Ge", "Si", "Ge", "Ge", "Si", "Si", "Ge"], "positions_A": [[0.0, 0.0, 0.683], [1.998, 0.0, 2.05], [1.998, 1.998, 3.417], [0.0, 1.998, 4.784], [0.0, 0.0, 6.151], [1.998, 0.0, 7.517], [1.998, 1.998, 8.884], [0.0, 1.998, 10.251], [0.0, 3.995, 0.683], [1.998, 3.995, 2.05], [1.998, 5.993, 3.417], [0.0, 5.993, 4.784], [0.0, 3.995, 6.151], [1.998, 3.995, 7.517], [1.998, 5.993, 8.884], [0.0, 5.993, 10.251], [3.995, 0.0, 0.683], [5.993, 0.0, 2.05], [5.993, 1.998, 3.417], [3.995, 1.998, 4.784], [3.995, 0.0, 6.151], [5.993, 0.0, 7.517], [5.993, 1.998, 8.884], [3.995, 1.998, 10.251], [3.995, 3.995, 0.683], [5.993, 3.995, 2.05], [5.993, 5.993, 3.417], [3.995, 5.993, 4.784], [3.995, 3.995, 6.151], [5.993, 3.995, 7.517], [5.993, 5.993, 8.884], [3.995, 5.993, 10.251]]}, "structure_after_relaxing": {"cell_A": [[7.99, 0.0, 0.0], [0.0, 7.99, 0.0], [0.0, 0.0, 10.941]], "symbols": ["Si", "Ge", "Ge", "Si", "Si", "Si", "Ge", "Si", "Ge", "Ge", "Si", "Si", "Ge", "Ge", "Si", "Ge", "Ge", "Si", "Ge", "Si", "Ge", "Si", "Ge", "Ge", "Ge", "Ge", "Si", "Ge", "Ge", "Si", "Si", "Ge"], "positions_A": [[-0.03, 0.013, 0.684], [1.964, -0.023, 2.058], [1.991, 1.989, 3.477], [-0.008, 1.966, 4.831], [-0.001, -0.014, 6.154], [1.965, -0.022, 7.505], [1.959, 1.958, 8.893], [-0.009, 1.964, 10.279], [-0.0, 3.979, 0.656], [1.984, 4.018, 2.086], [1.961, 6.002, 3.445], [-0.006, 6.027, 4.776], [-0.031, 4.01, 6.126], [1.984, 4.017, 7.532], [1.988, 6.03, 8.861], [-0.009, 6.027, 10.222], [4.026, -0.017, 0.711], [6.027, -0.022, 2.057], [6.001, 1.959, 3.448], [4.003, 1.985, 4.806], [3.995, 0.015, 6.182], [6.025, -0.023, 7.503], [6.032, 1.989, 8.862], [4.004, 1.985, 10.254], [3.995, 4.013, 0.684], [6.006, 4.019, 2.084], [6.031, 6.03, 3.418], [4.003, 6.006, 4.749], [4.025, 3.98, 6.154], [6.006, 4.017, 7.529], [6.002, 6.0, 8.833], [4.002, 6.007, 10.192]]}}, "second_layer": {"material": "Si0.4375Ge0.4375Sn0.125", "cell": "one special quasirandom structure of 32 atoms", "unstrained_a_by_Vegards_law_A": 5.665, "mean_strain_in_plane_percent": -0.26, "strain_along_growth_axis_percent": 0.04, "mean_tensile_stress_in_plane_GPa": -0.2, "mean_bond_lengths_A": {"Ge–Ge": 2.454, "Ge–Sn": 2.573, "Si–Ge": 2.417, "Si–Si": 2.374, "Si–Sn": 2.545, "Sn–Sn": 2.696}, "band_gap_eV": {"HSE06": 0.863, "HSE06 with spin–orbit coupling": 0.77}, "HSE06_valleys_above_conduction_edge_eV": {"Δ": [0.06, 0.06, 0.0], "X": [0.13, 0.13, 0.04], "L": [0.22, 0.26, 0.26, 0.23], "Γ": [0.86]}, "splitting_of_top_two_valence_bands_from_its_parents_under_this_strain_eV": 0.025, "small_cells_own_highest_level_above_the_valence_edge_eV": 0.049, "structure_before_relaxing": {"cell_A": [[7.99, 0.0, 0.0], [0.0, 7.99, 0.0], [0.0, 0.0, 11.358]], "symbols": ["Ge", "Si", "Sn", "Ge", "Si", "Ge", "Sn", "Ge", "Si", "Si", "Ge", "Si", "Si", "Si", "Si", "Ge", "Ge", "Ge", "Ge", "Si", "Ge", "Ge", "Si", "Ge", "Sn", "Si", "Si", "Si", "Si", "Ge", "Ge", "Sn"], "positions_A": [[0.0, 0.0, 0.71], [1.998, 0.0, 2.13], [1.998, 1.998, 3.549], [0.0, 1.998, 4.969], [0.0, 0.0, 6.389], [1.998, 0.0, 7.809], [1.998, 1.998, 9.229], [0.0, 1.998, 10.648], [0.0, 3.995, 0.71], [1.998, 3.995, 2.13], [1.998, 5.993, 3.549], [0.0, 5.993, 4.969], [0.0, 3.995, 6.389], [1.998, 3.995, 7.809], [1.998, 5.993, 9.229], [0.0, 5.993, 10.648], [3.995, 0.0, 0.71], [5.993, 0.0, 2.13], [5.993, 1.998, 3.549], [3.995, 1.998, 4.969], [3.995, 0.0, 6.389], [5.993, 0.0, 7.809], [5.993, 1.998, 9.229], [3.995, 1.998, 10.648], [3.995, 3.995, 0.71], [5.993, 3.995, 2.13], [5.993, 5.993, 3.549], [3.995, 5.993, 4.969], [3.995, 3.995, 6.389], [5.993, 3.995, 7.809], [5.993, 5.993, 9.229], [3.995, 5.993, 10.648]]}, "structure_after_relaxing": {"cell_A": [[7.99, 0.0, 0.0], [0.0, 7.99, 0.0], [0.0, 0.0, 11.335]], "symbols": ["Ge", "Si", "Sn", "Ge", "Si", "Ge", "Sn", "Ge", "Si", "Si", "Ge", "Si", "Si", "Si", "Si", "Ge", "Ge", "Ge", "Ge", "Si", "Ge", "Ge", "Si", "Ge", "Sn", "Si", "Si", "Si", "Si", "Ge", "Ge", "Sn"], "positions_A": [[-0.0, -0.037, 0.725], [1.988, -0.074, 2.092], [1.983, 1.996, 3.57], [-0.074, 1.992, 5.093], [-0.035, -0.038, 6.325], [1.938, -0.098, 7.653], [1.979, 2.018, 9.16], [-0.101, 2.038, 10.726], [-0.041, 4.035, 0.762], [1.857, 4.087, 2.142], [1.972, 6.008, 3.576], [-0.043, 6.002, 4.978], [-0.006, 4.034, 6.352], [1.984, 4.092, 7.64], [1.875, 5.964, 9.052], [0.011, 5.952, 10.598], [4.005, 0.021, 0.798], [6.011, -0.039, 2.218], [6.01, 2.026, 3.609], [4.073, 2.04, 5.039], [4.033, -0.026, 6.328], [6.058, 0.024, 7.766], [6.027, 1.989, 9.199], [4.113, 1.908, 10.621], [4.026, 3.952, 0.83], [6.122, 4.038, 2.266], [6.016, 5.971, 3.611], [4.035, 5.958, 4.93], [4.003, 4.029, 6.351], [6.008, 3.971, 7.757], [6.096, 5.995, 9.104], [3.96, 6.057, 10.482]]}}, "superlattice_before_relaxing": {"cell_A": [[7.99, 0.0, 0.0], [0.0, 7.99, 0.0], [0.0, 0.0, 33.413]], "symbols": ["Si", "Ge", "Ge", "Si", "Si", "Si", "Ge", "Si", "Ge", "Ge", "Si", "Si", "Ge", "Ge", "Si", "Ge", "Ge", "Si", "Ge", "Si", "Ge", "Si", "Ge", "Ge", "Ge", "Ge", "Si", "Ge", "Ge", "Si", "Si", "Ge", "Si", "Ge", "Ge", "Si", "Ge", "Ge", "Si", "Si", "Ge", "Si", "Ge", "Si", "Ge", "Ge", "Si", "Ge", "Ge", "Si", "Sn", "Ge", "Si", "Ge", "Sn", "Ge", "Si", "Si", "Ge", "Si", "Si", "Si", "Si", "Ge", "Ge", "Ge", "Ge", "Si", "Ge", "Ge", "Si", "Ge", "Sn", "Si", "Si", "Si", "Si", "Ge", "Ge", "Sn", "Ge", "Si", "Sn", "Ge", "Si", "Si", "Ge", "Si", "Ge", "Ge", "Ge", "Si", "Sn", "Si", "Si", "Si"], "positions_A": [[7.961, 0.013, 0.684], [1.964, 7.967, 2.058], [1.991, 1.989, 3.477], [7.983, 1.966, 4.831], [7.989, 7.977, 6.154], [1.965, 7.968, 7.505], [1.959, 1.958, 8.893], [7.981, 1.964, 10.279], [7.99, 3.979, 0.656], [1.984, 4.018, 2.086], [1.961, 6.002, 3.445], [7.984, 6.027, 4.776], [7.959, 4.01, 6.126], [1.984, 4.017, 7.532], [1.988, 6.03, 8.861], [7.982, 6.027, 10.222], [4.026, 7.973, 0.711], [6.027, 7.968, 2.057], [6.001, 1.959, 3.448], [4.003, 1.985, 4.806], [3.995, 0.015, 6.182], [6.025, 7.967, 7.503], [6.032, 1.989, 8.862], [4.004, 1.985, 10.254], [3.995, 4.013, 0.684], [6.006, 4.019, 2.084], [6.031, 6.03, 3.418], [4.003, 6.006, 4.749], [4.025, 3.98, 6.154], [6.006, 4.017, 7.529], [6.002, 6.0, 8.833], [4.002, 6.007, 10.192], [7.961, 0.013, 11.625], [1.964, 7.967, 12.998], [1.991, 1.989, 14.418], [7.983, 1.966, 15.772], [7.99, 3.979, 11.597], [1.984, 4.018, 13.026], [1.961, 6.002, 14.385], [7.984, 6.027, 15.717], [4.026, 7.973, 11.652], [6.027, 7.968, 12.998], [6.001, 1.959, 14.389], [4.003, 1.985, 15.747], [3.995, 4.013, 11.624], [6.006, 4.019, 13.025], [6.031, 6.03, 14.359], [4.003, 6.006, 15.69], [7.99, 7.953, 17.136], [1.988, 7.916, 18.503], [1.983, 1.996, 19.981], [7.917, 1.992, 21.504], [7.956, 7.952, 22.736], [1.938, 7.892, 24.064], [1.979, 2.018, 25.571], [7.889, 2.038, 27.137], [7.949, 4.035, 17.173], [1.857, 4.087, 18.553], [1.972, 6.008, 19.987], [7.947, 6.002, 21.389], [7.984, 4.034, 22.763], [1.984, 4.092, 24.051], [1.875, 5.964, 25.463], [0.011, 5.952, 27.009], [4.005, 0.021, 17.209], [6.011, 7.951, 18.629], [6.01, 2.026, 20.02], [4.073, 2.04, 21.45], [4.033, 7.964, 22.739], [6.058, 0.024, 24.177], [6.027, 1.989, 25.61], [4.113, 1.908, 27.032], [4.026, 3.952, 17.241], [6.122, 4.038, 18.677], [6.016, 5.971, 20.022], [4.035, 5.958, 21.341], [4.003, 4.029, 22.762], [6.008, 3.971, 24.168], [6.096, 5.995, 25.515], [3.96, 6.057, 26.893], [7.99, 7.953, 28.471], [1.988, 7.916, 29.838], [1.983, 1.996, 31.316], [7.917, 1.992, 32.839], [7.949, 4.035, 28.508], [1.857, 4.087, 29.888], [1.972, 6.008, 31.322], [7.947, 6.002, 32.724], [4.005, 0.021, 28.544], [6.011, 7.951, 29.964], [6.01, 2.026, 31.355], [4.073, 2.04, 32.785], [4.026, 3.952, 28.576], [6.122, 4.038, 30.012], [6.016, 5.971, 31.357], [4.035, 5.958, 32.676]]}, "superlattice_after_relaxing": {"cell_A": [[7.99, 0.0, 0.0], [0.0, 7.99, 0.0], [0.0, 0.0, 33.413]], "symbols": ["Si", "Ge", "Ge", "Si", "Si", "Si", "Ge", "Si", "Ge", "Ge", "Si", "Si", "Ge", "Ge", "Si", "Ge", "Ge", "Si", "Ge", "Si", "Ge", "Si", "Ge", "Ge", "Ge", "Ge", "Si", "Ge", "Ge", "Si", "Si", "Ge", "Si", "Ge", "Ge", "Si", "Ge", "Ge", "Si", "Si", "Ge", "Si", "Ge", "Si", "Ge", "Ge", "Si", "Ge", "Ge", "Si", "Sn", "Ge", "Si", "Ge", "Sn", "Ge", "Si", "Si", "Ge", "Si", "Si", "Si", "Si", "Ge", "Ge", "Ge", "Ge", "Si", "Ge", "Ge", "Si", "Ge", "Sn", "Si", "Si", "Si", "Si", "Ge", "Ge", "Sn", "Ge", "Si", "Sn", "Ge", "Si", "Si", "Ge", "Si", "Ge", "Ge", "Ge", "Si", "Sn", "Si", "Si", "Si"], "positions_A": [[7.949, -0.059, 0.744], [1.991, 7.956, 2.049], [1.999, 1.988, 3.464], [7.986, 1.963, 4.823], [7.993, 7.98, 6.161], [1.962, 7.972, 7.522], [1.958, 1.959, 8.91], [7.98, 1.969, 10.285], [7.98, 4.056, 0.689], [2.003, 4.029, 2.079], [1.983, 6.003, 3.454], [7.993, 6.03, 4.783], [7.963, 4.008, 6.13], [1.985, 4.014, 7.546], [1.989, 6.029, 8.874], [7.979, 6.02, 10.23], [4.046, 7.963, 0.65], [6.005, 7.935, 2.08], [5.998, 1.958, 3.44], [4.004, 1.985, 4.809], [3.992, 0.023, 6.201], [6.027, 7.969, 7.514], [6.03, 1.99, 8.875], [4.001, 1.981, 10.275], [4.019, 4.028, 0.659], [5.998, 4.051, 2.112], [6.012, 6.032, 3.468], [3.996, 6.005, 4.791], [4.023, 3.971, 6.171], [6.005, 4.014, 7.537], [5.999, 5.999, 8.843], [4.002, 6.011, 10.216], [7.957, 0.016, 11.611], [1.925, 7.967, 13.015], [1.966, 1.98, 14.451], [7.982, 2.02, 15.863], [7.988, 3.974, 11.618], [1.982, 4.015, 13.055], [1.933, 6.006, 14.408], [7.959, 5.972, 15.772], [4.022, 7.976, 11.695], [6.057, 7.976, 13.009], [6.018, 1.951, 14.431], [3.994, 1.895, 15.747], [3.991, 4.01, 11.645], [6.002, 4.009, 13.047], [6.051, 6.035, 14.353], [4.016, 6.082, 15.626], [7.992, 7.961, 17.168], [1.999, 7.884, 18.507], [2.007, 1.999, 19.94], [7.923, 1.994, 21.46], [7.954, 7.958, 22.715], [1.935, 7.894, 24.051], [1.981, 2.024, 25.558], [7.89, 2.044, 27.123], [7.954, 4.029, 17.172], [1.871, 4.115, 18.537], [1.971, 6.003, 20.004], [7.936, 6.001, 21.377], [7.982, 4.028, 22.741], [1.981, 4.093, 24.032], [1.874, 5.961, 25.447], [0.015, 5.948, 26.997], [3.986, -0.026, 17.158], [5.985, 7.961, 18.613], [5.987, 2.029, 20.004], [4.068, 2.042, 21.446], [4.033, 7.963, 22.728], [6.06, 0.028, 24.166], [6.029, 1.993, 25.598], [4.117, 1.918, 27.022], [4.015, 4.011, 17.166], [6.101, 4.029, 18.646], [6.01, 5.968, 19.996], [4.041, 5.955, 21.335], [4.005, 4.03, 22.754], [6.011, 3.968, 24.153], [6.098, 5.993, 25.503], [3.958, 6.047, 26.883], [7.993, 7.955, 28.447], [1.988, 7.927, 29.81], [1.974, 1.98, 31.33], [7.904, 1.945, 32.863], [7.952, 4.036, 28.505], [1.851, 4.078, 29.898], [1.971, 6.027, 31.292], [7.975, 6.048, 32.718], [4.008, 0.022, 28.522], [6.018, 7.948, 29.938], [6.027, 2.009, 31.338], [4.095, 2.008, 32.753], [4.03, 3.952, 28.588], [6.134, 4.043, 30.022], [6.028, 5.989, 31.361], [4.019, 5.99, 32.643]]}, "run_times": ["r²SCAN+rVV10 relaxation of a strained layer in VASP, 2 runs (32 atoms): 1,359 to 1,767 s each on 16 vCPUs (AMD EPYC).", "r²SCAN and HSE06 levels of a strained layer in VASP, 2 runs (32 atoms): 1,515 to 2,189 s each on 16 vCPUs (AMD EPYC, Intel Xeon).", "r²SCAN levels of a strained layer, without and with spin–orbit coupling, in VASP, 2 runs (32 atoms): 450 to 727 s each on 16 vCPUs (AMD EPYC).", "r²SCAN relaxation of the superlattice in VASP (96 atoms): 1,784 s on 60 vCPUs (AMD EPYC)."]}